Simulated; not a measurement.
{"formula": "IrPd4Pt4", "space_group": "I4/mmm", "property": "magnetocrystalline anisotropy and orbital moments", "method": {"name": "r²SCAN with spin–orbit coupling, in the projected form, by second variation, summed by tetrahedra, without the spins' canting", "program": "dft", "known_error": "On 20 ferromagnetic metals in our tests, given their measured structures and orders, it had the measured easy direction for 16 and the anisotropy constant within a factor of two for 10, but another order can reverse its sign. r²SCAN has no unique form for spins that can tilt. On 60 random magnets with small cells, in the DFT code but with smearing, older PAW data and coarser k-meshes, the spin–orbit part in its multicollinear form, which we trust less, differed from the projected form's by a median of 21%, and had the other sign for 6."}, "notes": ["With so heavy an element, second variation can be a third off a self-consistent result.", "The anisotropy is for 0 K, and includes the dipolar energy. We haven't tested the orbital moments against measurements.", "The remaining notes are on the crystal's structure and ground state.", "The magnetic orders were compared without spin–orbit coupling, which is strong on Ir, and can change which is lowest.", "r²SCAN can give a metal moments that are too large, or that the real one lacks, and can choose the wrong order."], "values": {"anisotropy_constant_MJ_per_m3": -16.6, "anisotropy_energy_meV_per_magnetic_atom": -14, "easy_plane_at_right_angles_to": "c", "direction_is_clear_of_the_k_point_error": true, "field_that_turns_it_out_of_the_plane_T": 110, "spin_magnetisation_T": 0.37, "orbital_moments_μB": {"spins along c": {"Ir": 0.245, "Pd": 0.006, "Pt": 0.12}, "spins along a": {"Ir": 0.162, "Pd": 0.015, "Pt": 0.118}}}, "structure": {"cell": {"a": 8.329, "c": 3.9}, "sites": [["Ir", "2a", 0, 0, 0], ["Pd", "8i", 0.3318, 0, 0], ["Pt", "8h", 0.3351, 0.3351, 0]], "relaxed_in": "r²SCAN", "starting_structure": "a calculated one from the Alexandria database"}, "ground_state": {"method": "r²SCAN", "program": "dft", "energy_above_hull_meV_per_atom": 66, "magnetic_order": "ferromagnetic"}, "notes_on_the_results": {"notes": ["Spin–orbit coupling is added to the collinear state by second variation. In r²SCAN the spin moments within atomic spheres are Ir 0.95, Pd 0.44, Pt 0.42 μB. The magnetic atoms are taken to be those of Ir.", "The spins lie in the plane at right angles to c. Along c they cost 14.01 meV per magnetic atom more, so K = −16.59 MJ/m³, to within about 1.29 from the k-points and how they are summed.", "In meV per magnetic atom, the energy along a less that along c is made of −11.84 from spin–orbit coupling in second variation with smearing, −2.17 from removing the smearing and +0.00 from the dipolar fields between the atoms (without a sample's shape). Half the change in each element's spin–orbit energy is Ir −9.06, Pd +2.46, Pt −0.38. That splits what two elements cause together equally between them, and would add up to the first part if second order were exact. Here the shares add up to −6.99, which is far from it, so they are at best a rough guide to which element causes the anisotropy.", "Orbital moments are means over a site's atoms, projected on orthogonalised (Löwdin) atomic orbitals, in second variation, and positive where parallel to the atom's spin.", "As a magnet it has no easy axis, and so no magnetic hardness.", "The dipolar part is summed over the spin density of the run without spin–orbit coupling. It leaves out each atom's field on itself, taking an atom to be all the points that lie nearest to it.", "In its projected form, r²SCAN sees the spin density only along the direction that is being tested, so a tilt of the spins away from that direction has no exchange field. Symmetry lets the spins cant when they lie along some of these directions. The projected form leaves out the energy of that canting, which can exceed the whole anisotropy, and reverse its sign.", "The finest k-mesh has 9,720 points. The directions' energies are summed on it by tetrahedra, which have no smearing but converge more slowly with the k-mesh. The density, the spin and orbital moments and the elements' shares have a Gaussian smearing of 0.1 eV. The PAW data and the cutoff, of 627 eV, are the defaults of the DFT code.", "The remaining notes are on the crystal's structure and ground state.", "Spin–orbit coupling takes the ground state's largest spin moment from 0.71 to 0.32 μB."]}, "run_times": {"this_property": ["r²SCAN single point (9 atoms, 360 k-points, spin-polarised): 38 s on 4 vCPUs (Intel Xeon).", "NumPy and SciPy, dipolar sum over the spin density: 6 s on 4 vCPUs (Intel Xeon).", "r²SCAN single point with force-theorem magnetic anisotropy, continued from the converged state, 2 runs (9 atoms, 360 k-points, spin-polarised): 4.8 min (2,880-point k-mesh for the non-self-consistent bands) and 12 min (9,720-point k-mesh for the non-self-consistent bands) on 4 vCPUs (Intel Xeon).", "Together these used 70 vCPU-minutes."]}}